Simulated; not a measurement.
{"property": "hyperfine couplings of a paramagnetic defect, as ESR and ENDOR would see them", "host": "wurtzite GaN", "formula": "GaN", "defect": "B on a site of Ga next to Sc on a site of Ga", "symbol": "B_Ga–Sc_Ga", "charge": 1, "spin_S": "1/2", "method": "Every coupling is calculated by DFT, and not measured, in the plane-wave PAW program VASP 6.6.1 (a patched build), with the tensors as in Szász, Hornos, Marsman and Gali (Phys. Rev. B 88, 075202). Each is under its method's name: the screened hybrid HSE06; DD-PBE0, an unscreened hybrid with a share of 1/ε∞ = 0.184 of exact exchange (with ε∞ from r²SCAN in our DFT code); the meta-GGA r²SCAN; or the GGA PBEsol. With less exact exchange a trapped carrier tends to spread further. The cell has 156 sites, on r²SCAN's lattice from our DFT code, with the Γ point alone, a cutoff of 405 eV and the PAW files B, Ga_d_GW, N and Sc_sv. The starting structure and the spin came from an earlier search over sites, shapes and spins, in r²SCAN and HSE06 in our DFT code. HSE06 relaxed it at that spin, aiming at forces under 0.05 eV/Å. Each method was then made self-consistent at that one structure and spin, from HSE06's orbitals. To show the one k-point's error, which is probably smaller in the hybrids, PBEsol was also run on a 2×2×2 Monkhorst–Pack mesh. The contact term includes VASP's perturbative term for the core's polarisation at B, N and Sc, which VASP finds with a GGA's potential in every method. It leaves out the frozen core's polarisation at Ga. The calculation is scalar-relativistic, with no spin–orbit coupling, and so has no g shift and no orbital term. It has no vibrations either. Nuclear spins, moments and abundances are from EasySpin's table, after Stone (IAEA INDC(NDS)-0658 and 0650).", "lab_check": "For nuclei other than transition-metal guests' own, the method passed its check against 73 measured couplings of 45 centres: HSE06's median error in a coupling's size was 7%, with 65 within 30%. DD-PBE0's was 7%, r²SCAN's 10% and PBEsol's 19%. HSE06's median error in 16 measured quadrupole couplings' sizes was 8%, and 58 of 71 centres had the point group of their source's model. Signs weren't checked, and many of the measured values were read from abstracts or from others' tables. Another 8 measured centres have no finished calculation.", "known_error": "In tests in HSE06 on a few centres, the largest coupling of the atom with the most spin changed by up to 7% in a cell twice as large (5 centres, in SiC, AlN, Si₃N₄ and HfO₂), by up to 3% with a higher cutoff and finer grids (9 centres), and by under 1% when relaxed further (10). In the first two of those tests, weaker couplings changed by up to 11% and 6%. All of those were at the Γ point. For five more centres in smaller cells of InGaZnO₄, In₂O₃ and ZnO, three of them at a mean-value point, the higher cutoff and finer grids changed none by over 4%. In narrower gaps the spin reaches further, and the errors are larger: for Se⁺ in Si, in PBEsol, 512 sites on a mesh changed the nearest Si's coupling by about 20%, and a weaker one by over a factor of two. Each PAW file was tested on a few small radicals or free ions, against all-electron X2C in PySCF in the same functional, with the coupling's operator by our own code. Each isotope below has VASP's error in a for the worst test with s-like spin, and for the worst with pure p or d spin, whose a comes from polarisation alone, where there was such a test. Those errors are percentages of the all-electron HSE06 value, and a positive one lies on the side away from zero. With p or d spin, much of r²SCAN's and PBEsol's difference from HSE06 in a is this error in the core's treatment, so b and the atoms' spins compare the functionals more fairly. The field gradients weren't tested in that way. Quadrupole couplings of B, Zn, Ga, Ge and In may be somewhat off. Searching 61 defects again, with three times the random moves, found a lower state at 7 of their 183 stable charges (4%).", "definitions": "Couplings are for H = S·A·I, with the state's whole spin S, and include the sign of the isotope's magnetic moment. The isotropic part a is the contact term. The axial part b is half of the dipolar principal value of largest size, so an axial tensor has a + 2b along its axis and a − b across it. At g = 2, 28.0 MHz splits a line by 1 mT. Vzz is the electric field gradient's principal value of largest size, and η is |Vxx − Vyy|/|Vzz|. In the methods other than HSE06, b and Vzz are from the principal values whose axes lie nearest to HSE06's. An atom's spin is the net spin, in electrons, of all the space that is nearer to it than to any other atom, so a vacancy's is shared among its neighbours. The parts by angular momentum are those within its PAW sphere, which misses much of a diffuse orbital and can take in some of a neighbour's. Places are in Å from the defect's middle. They and the axes are in the Cartesian frame of the primitive cell below. A small v is a vacancy.", "structure_in_HSE06": {"in_words": "One B lies 0.60 Å from a 4-fold site of Ga, with 3 N at 1.49 to 1.53 Å. One Sc lies on a 4-fold site of Ga, with 4 N at 2.05 to 2.16 Å. Those two atoms are 3.26 Å apart.", "atoms_as_element_x_y_z_spin": ["B 0.00 1.16 -1.15 0.00", "Sc 0.00 -1.16 1.15 0.00", "N 0.00 0.83 0.30 0.02", "N -1.33 1.46 -1.83 0.01", "N 1.33 1.45 -1.83 0.01", "N -1.67 -2.22 0.63 0.00", "N 1.67 -2.22 0.63 0.00", "N 0.00 -1.24 3.24 0.00", "N 0.00 -1.54 -2.00 0.83"]}, "spin_on_all_atoms_by_element": {"HSE06": {"B": 0.0, "Ga": -0.01, "N": 1.02, "Sc": 0.0}, "DD-PBE0": {"B": 0.0, "Ga": -0.01, "N": 1.01, "Sc": 0.0}, "r²SCAN": {"B": 0.0, "Ga": -0.02, "N": 1.02, "Sc": 0.0}, "PBEsol": {"B": 0.0, "Ga": 0.0, "N": 1.0, "Sc": 0.0}, "PBEsol on the mesh": {"B": 0.0, "Ga": 0.01, "N": 0.99, "Sc": 0.0}}, "isotopes": {"⁴⁵Sc": {"I": "7/2", "γ/2π_MHz/T": 10.359, "Q_barn": -0.22, "natural_abundance_percent": 100.0, "tests_on_radicals": {"with pure d spin": {"all_electron_a_in_HSE06_MHz": -230, "VASP's_error_percent": {"HSE06": 3, "r²SCAN": -24, "PBEsol": 4}}, "with s-like spin": {"all_electron_a_in_HSE06_MHz": 1569, "VASP's_error_percent": {"HSE06": -4, "r²SCAN": 1, "PBEsol": -4}}, "VASP's_error_in_b_in_HSE06_percent": 13}}, "¹¹B": {"I": "3/2", "γ/2π_MHz/T": 13.663, "Q_barn": 0.04059, "natural_abundance_percent": 80.1, "tests_on_radicals": {"with s-like spin": {"all_electron_a_in_HSE06_MHz": 375, "VASP's_error_percent": {"HSE06": 1, "r²SCAN": 2, "PBEsol": 4}}, "with pure p spin": {"all_electron_a_in_HSE06_MHz": -22.0, "VASP's_error_percent": {"HSE06": 99, "r²SCAN": -81, "PBEsol": 5}}, "VASP's_error_in_b_in_HSE06_percent": 2}}, "¹⁴N": {"I": "1", "γ/2π_MHz/T": 3.078, "Q_barn": 0.02044, "natural_abundance_percent": 99.632, "tests_on_radicals": {"with s-like spin": {"all_electron_a_in_HSE06_MHz": 127, "VASP's_error_percent": {"HSE06": 2, "r²SCAN": 13, "PBEsol": 5}}, "with pure p spin": {"all_electron_a_in_HSE06_MHz": 26.2, "VASP's_error_percent": {"HSE06": 6, "r²SCAN": 67, "PBEsol": 22}}, "VASP's_error_in_b_in_HSE06_percent": 3}}, "⁶⁹Ga": {"I": "3/2", "γ/2π_MHz/T": 10.248, "Q_barn": 0.171, "natural_abundance_percent": 60.108, "tests_on_radicals": {"with s-like spin": {"all_electron_a_in_HSE06_MHz": 1783, "VASP's_error_percent": {"HSE06": -1, "r²SCAN": -3, "PBEsol": 0}}, "with pure p spin": {"all_electron_a_in_HSE06_MHz": -310, "VASP's_error_percent": {"HSE06": 22, "r²SCAN": 31, "PBEsol": 5}}, "VASP's_error_in_b_in_HSE06_percent": -2}}}, "about_the_shells": "No symmetry was imposed on the runs. The approximate point group has those of the crystal's operations that keep the nearby atoms within 0.07 Å (0.2 Å in a flexible network, if its bonds match), and the main spins and their couplings within 15%, in HSE06 or on a mesh if one was run. Spins and tensors are averaged over it, since the supercell and its k-point often have less symmetry than the defect. Where they split like nuclei by more than that, the group found is too low. A shell is the nuclei of one element that lie about as far from the defect's middle and whose principal values match within about 5% of the largest, by symmetry or by chance. Its values are their mean, and its place, neighbours and axis are those of one of them. Only the defect's own atoms, those with the most spin and the most strongly coupled are given, and none that lies nearly as close to the defect's image in the next cell. The values are for one frozen structure, whose spin can be gathered on fewer atoms than ESR finds. A real centre that hops or tunnels between like distortions shows their average, and one on another of the host's sites may differ.", "approximate_point_group": "Cs", "shells": [{"nucleus": "⁴⁵Sc", "count": 1, "role": "the defect's own", "place_Å": "0.00 -1.16 1.15", "from_the_nearest_atom_with_the_most_spin_Å": 3.17, "neighbours": "4 N at 2.05 to 2.16 Å", "spin_on_each_atom": {"HSE06": -0.001, "DD-PBE0": -0.001, "r²SCAN": -0.001, "PBEsol": 0.0, "PBEsol on the mesh": 0.0}, "spin_in_its_sphere_in_HSE06": {"d": -0.001}, "isotropic_a_MHz": {"HSE06": -0.86, "DD-PBE0": -0.82, "r²SCAN": -0.57, "PBEsol": -0.74, "PBEsol on the mesh": -0.68}, "core's_part_of_a_in_HSE06_MHz": 0.08, "axial_b_MHz": {"HSE06": 0.41, "DD-PBE0": 0.38, "r²SCAN": 0.36, "PBEsol": 0.24, "PBEsol on the mesh": 0.28}, "principal_values_in_HSE06_MHz": [-1.46, -1.07, -0.04], "axis_of_b_in_HSE06": "0.00 0.48 0.87", "quadrupole_coupling_eQVzz/h_MHz": {"HSE06": -11.4, "DD-PBE0": -11.3, "r²SCAN": -11.4, "PBEsol": -10.8, "PBEsol on the mesh": -10.8}, "η_in_HSE06": 0.04}, {"nucleus": "¹¹B", "count": 1, "role": "the defect's own", "place_Å": "0.00 1.16 -1.15", "from_the_nearest_atom_with_the_most_spin_Å": 2.82, "neighbours": "3 N at 1.49 to 1.53 Å", "spin_on_each_atom": {"HSE06": -0.001, "DD-PBE0": -0.001, "r²SCAN": -0.003, "PBEsol": 0.001, "PBEsol on the mesh": 0.002}, "spin_in_its_sphere_in_HSE06": {"p": -0.004}, "isotropic_a_MHz": {"HSE06": -0.27, "DD-PBE0": -0.11, "r²SCAN": -0.47, "PBEsol": 0.72, "PBEsol on the mesh": 0.77}, "core's_part_of_a_in_HSE06_MHz": 0.74, "axial_b_MHz": {"HSE06": 0.65, "DD-PBE0": 0.61, "r²SCAN": 0.5, "PBEsol": 0.51, "PBEsol on the mesh": 0.56}, "principal_values_in_HSE06_MHz": [1.04, -0.95, -0.89], "axis_of_b_in_HSE06": "0.00 0.96 0.28", "quadrupole_coupling_eQVzz/h_MHz": {"HSE06": 3.58, "DD-PBE0": 3.53, "r²SCAN": 3.54, "PBEsol": 3.29, "PBEsol on the mesh": 3.29}, "η_in_HSE06": 0.08}, {"nucleus": "¹⁴N", "count": 1, "role": "the one with the most spin in HSE06", "place_Å": "0.00 -1.54 -2.00", "neighbours": "3 Ga at 1.94 to 1.96 Å", "spin_on_each_atom": {"HSE06": 0.831, "DD-PBE0": 0.806, "r²SCAN": 0.785, "PBEsol": 0.629, "PBEsol on the mesh": 0.657}, "spin_in_its_sphere_in_HSE06": {"s": 0.022, "p": 0.53}, "isotropic_a_MHz": {"HSE06": 32.0, "DD-PBE0": 29.1, "r²SCAN": 55.6, "PBEsol": 20.2, "PBEsol on the mesh": 20.7}, "core's_part_of_a_in_HSE06_MHz": -38.5, "axial_b_MHz": {"HSE06": 37.7, "DD-PBE0": 36.9, "r²SCAN": 36.3, "PBEsol": 28.5, "PBEsol on the mesh": 29.7}, "principal_values_in_HSE06_MHz": [107, -5.83, -5.67], "axis_of_b_in_HSE06": "0.00 0.95 0.31", "quadrupole_coupling_eQVzz/h_MHz": {"HSE06": 4.44, "DD-PBE0": 4.26, "r²SCAN": 4.02, "PBEsol": 2.77, "PBEsol on the mesh": 3.03}, "η_in_HSE06": 0.05}, {"nucleus": "⁶⁹Ga", "count": 2, "place_Å": "1.67 -2.24 -1.30", "from_the_nearest_atom_with_the_most_spin_Å": 1.94, "neighbours": "4 N at 1.92 to 1.94 Å", "spin_on_each_atom": {"HSE06": -0.005, "DD-PBE0": -0.004, "r²SCAN": -0.006, "PBEsol": -0.001, "PBEsol on the mesh": -0.001}, "spin_in_its_sphere_in_HSE06": {"s": -0.006, "p": -0.01, "d": 0.009}, "isotropic_a_MHz": {"HSE06": -103, "DD-PBE0": -99.3, "r²SCAN": -106, "PBEsol": -82.7, "PBEsol on the mesh": -83.7}, "axial_b_MHz": {"HSE06": -0.95, "DD-PBE0": -1.18, "r²SCAN": -0.9, "PBEsol": -1.93, "PBEsol on the mesh": -1.98}, "principal_values_in_HSE06_MHz": [-104, -102, -101], "axis_of_b_in_HSE06": "-0.36 -0.30 0.88", "quadrupole_coupling_eQVzz/h_MHz": {"HSE06": 13.1, "DD-PBE0": 12.7, "r²SCAN": 11.9, "PBEsol": 10.2, "PBEsol on the mesh": 10.4}, "η_in_HSE06": 0.66}, {"nucleus": "⁶⁹Ga", "count": 1, "place_Å": "0.00 -1.28 -3.94", "from_the_nearest_atom_with_the_most_spin_Å": 1.96, "neighbours": "4 N at 1.92 to 1.96 Å", "spin_on_each_atom": {"HSE06": -0.003, "DD-PBE0": -0.003, "r²SCAN": -0.005, "PBEsol": 0.0, "PBEsol on the mesh": 0.0}, "spin_in_its_sphere_in_HSE06": {"s": -0.005, "p": -0.01, "d": 0.009}, "isotropic_a_MHz": {"HSE06": -91.7, "DD-PBE0": -88.5, "r²SCAN": -96.1, "PBEsol": -76.2, "PBEsol on the mesh": -77.7}, "axial_b_MHz": {"HSE06": 2.96, "DD-PBE0": 2.96, "r²SCAN": 2.89, "PBEsol": 3.06, "PBEsol on the mesh": 3.05}, "principal_values_in_HSE06_MHz": [-96.6, -92.8, -85.8], "axis_of_b_in_HSE06": "0.00 0.82 -0.57", "quadrupole_coupling_eQVzz/h_MHz": {"HSE06": 14.9, "DD-PBE0": 14.4, "r²SCAN": 13.5, "PBEsol": 11.0, "PBEsol on the mesh": 11.5}, "η_in_HSE06": 0.01}, {"nucleus": "⁶⁹Ga", "count": 2, "place_Å": "1.57 3.39 -1.28", "from_the_nearest_atom_with_the_most_spin_Å": 5.22, "neighbours": "4 N at 1.92 to 2.03 Å", "spin_on_each_atom": {"HSE06": 0.0, "DD-PBE0": 0.0, "r²SCAN": 0.0, "PBEsol": 0.0, "PBEsol on the mesh": 0.001}, "spin_in_its_sphere_in_HSE06": {"p": 0.001, "d": 0.001}, "isotropic_a_MHz": {"PBEsol": -11.7, "PBEsol on the mesh": -8.09}, "axial_b_MHz": {"HSE06": 0.83, "DD-PBE0": 0.88, "r²SCAN": 0.96, "PBEsol": 0.98, "PBEsol on the mesh": 0.98}, "principal_values_in_HSE06_MHz": [-10.3, -10.2, -7.72], "axis_of_b_in_HSE06": "0.05 0.96 0.26", "quadrupole_coupling_eQVzz/h_MHz": {"HSE06": 21.3, "DD-PBE0": 21.2, "r²SCAN": 20.6, "PBEsol": 20.1, "PBEsol on the mesh": 20.1}, "η_in_HSE06": 0.23}, {"nucleus": "⁶⁹Ga", "count": 1, "place_Å": "0.00 -4.95 -1.30", "from_the_nearest_atom_with_the_most_spin_Å": 3.49, "neighbours": "4 N at 1.94 to 1.95 Å", "spin_on_each_atom": {"HSE06": -0.002, "DD-PBE0": -0.002, "r²SCAN": -0.002, "PBEsol": -0.001, "PBEsol on the mesh": -0.001}, "spin_in_its_sphere_in_HSE06": {"s": -0.001, "p": -0.001}, "isotropic_a_MHz": {"HSE06": -9.01, "DD-PBE0": -9.6, "PBEsol": -14.2, "PBEsol on the mesh": -14.1}, "axial_b_MHz": {"HSE06": 0.47, "DD-PBE0": 0.47, "r²SCAN": 0.54, "PBEsol": 0.59, "PBEsol on the mesh": 0.56}, "principal_values_in_HSE06_MHz": [-9.65, -9.3, -8.08], "axis_of_b_in_HSE06": "0.00 0.98 -0.19", "quadrupole_coupling_eQVzz/h_MHz": {"HSE06": 1.97, "DD-PBE0": 1.91, "r²SCAN": 1.87, "PBEsol": 1.63, "PBEsol on the mesh": 1.66}, "η_in_HSE06": 0.51}, {"nucleus": "¹⁴N", "count": 2, "place_Å": "1.60 -4.05 -1.95", "from_the_nearest_atom_with_the_most_spin_Å": 2.98, "neighbours": "4 Ga at 1.93 to 1.96 Å", "spin_on_each_atom": {"HSE06": 0.045, "DD-PBE0": 0.049, "r²SCAN": 0.053, "PBEsol": 0.061, "PBEsol on the mesh": 0.061}, "spin_in_its_sphere_in_HSE06": {"s": 0.002, "p": 0.034}, "isotropic_a_MHz": {"HSE06": 3.94, "DD-PBE0": 3.54, "r²SCAN": 4.83, "PBEsol": 2.56, "PBEsol on the mesh": 2.88}, "core's_part_of_a_in_HSE06_MHz": -2.53, "axial_b_MHz": {"HSE06": 2.61, "DD-PBE0": 2.79, "r²SCAN": 3.0, "PBEsol": 3.28, "PBEsol on the mesh": 3.23}, "principal_values_in_HSE06_MHz": [9.15, 1.34, 1.33], "axis_of_b_in_HSE06": "-0.39 0.92 0.08", "quadrupole_coupling_eQVzz/h_MHz": {"HSE06": 0.16, "DD-PBE0": 0.18, "r²SCAN": 0.2, "PBEsol": 0.26, "PBEsol on the mesh": 0.25}, "η_in_HSE06": 0.55}], "agreement_between_methods": {"about": "Each is against HSE06. The overlap is 1 − Σ|s − s′|/Σ(|s| + |s′|) over all atoms, and is 1 where their spins are the same. The counts and the mean are over the shells above that have a principal value of 5 MHz or more in HSE06, and the mean is of the changes' sizes, in the principal value whose axis lies nearest to that of HSE06's largest.", "DD-PBE0": {"overlap_of_the_atoms'_spins": 0.98, "shells_with_the_same_sign_of_a": "6 of 6", "same_strongest_shell": true, "mean_change_in_the_largest_principal_value_percent": 4}, "r²SCAN": {"overlap_of_the_atoms'_spins": 0.95, "shells_with_the_same_sign_of_a": "6 of 6", "same_strongest_shell": true, "mean_change_in_the_largest_principal_value_percent": 17}, "PBEsol": {"overlap_of_the_atoms'_spins": 0.8, "shells_with_the_same_sign_of_a": "6 of 6", "same_strongest_shell": false, "mean_change_in_the_largest_principal_value_percent": 23}}, "host_crystal": {"space_group": "P6_3mc", "primitive_cell_Å": ["3.1839 0.0000 0.0000", "-1.5920 2.7574 0.0000", "0.0000 0.0000 5.1846"], "supercell_matrix": [[3, -1, 1], [-2, -3, 2], [1, -2, -2]], "nearest_image_Å": 12.6}, "run_times": ["a rough start in PBEsol or PBEsol+U, an HSE06 relaxation, and the couplings in HSE06 and then in the three other methods, and in PBEsol on a mesh, in VASP (156 atoms): 8,037 s on 32 vCPUs (AMD EPYC)."]}